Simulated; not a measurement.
{"formula": "Fr2U3S6", "space_group": "C2/m", "property": "band gap", "method": {"name": "HSE06, without phonons or spin–orbit coupling", "program": "dft", "known_error": "We have no test on such magnets, and in our tests on four magnetic dioxides of actinides HSE06 missed the measured gap by 0.3 eV on average."}, "notes": ["The least direct gap is taken within one spin.", "HSE06 with spin–orbit coupling isn't set up here for magnets.", "Spin–orbit coupling, which is left out, splits a partly filled f shell, and may change this gap markedly.", "Coordinates of k are in the reciprocal axes of the conventional cell.", "The remaining notes are on the crystal's structure and ground state.", "Nearly all the compounds of Fr from which the hull is built are copies of like elements' compounds, so a missing competing phase is likelier than usual.", "A partly filled 5f shell has several states in r²SCAN, and a calculation can end in one that is up to 0.1 eV per atom above the lowest, with another gap and another ranking of the magnetic orders. In our tests, r²SCAN's volumes for metals with moments on uranium ran from 4% too small to 7% too large.", "DFT can miss strong correlation in the 5f bands of uranium, so the real states at the Fermi level may be quite different.", "r²SCAN+rVV10 can give a metal moments that are too large, or that the real one lacks, and can choose the wrong order."], "caution": "Some of these results are doubtful; see the notes after them.", "structure": {"cell": {"a": 7.116, "b": 12.324, "c": 8.655, "beta": 105.87}, "sites": [["Fr", "4g", 0, 0.1668, 0], ["U", "2c", 0, 0, 0.5], ["U", "4h", 0, 0.334, 0.5], ["S", "4i", 0.2737, 0, 0.3236], ["S", "8j", 0.2247, 0.1672, 0.6759]], "relaxed_in": "r²SCAN+rVV10", "starting_structure": "a guess, made by putting other elements into another crystal's structure, with its cell estimated from like compounds, by learned potentials and a fit to DFT's volumes"}, "values": {"band_gap_eV": 0.39, "gap_type": "indirect", "valence_top_at": "zone-boundary point k = (0.5, 0.5, 0)", "conduction_bottom_at": "zone-boundary point k = (0, 1, 0)", "least_direct_gap_eV": 0.47, "least_direct_gap_at": "zone-boundary point k = (0, 1, 0)", "band_gap_with_spin_orbit_eV": null}, "ground_state": {"method": "r²SCAN+rVV10", "program": "dft", "energy_above_hull_meV_per_atom": 0, "band_gap_eV": 0.0, "band_gap_with_spin_orbit_eV": 0.0, "magnetic_order": "ferromagnetic", "kind_of_order_is_decided_in_this_method": false}, "notes_on_the_results": {"notes": ["Both edges belong to the majority spin.", "HSE06's state is the lower of two that were found with the d or f orbitals filled differently, by 4 meV per atom.", "The remaining notes are on the crystal's structure and ground state.", "The ground state's moments on uranium are the spins alone, without the orbital moments that spin–orbit coupling brings. The real moments on uranium, and their order, may be quite different, and in many such metals they vanish.", "The magnetic order is undecided, since the lowest states are too close to rank with confidence.", "Spin–orbit coupling takes the ground state's density of states at the Fermi level from 0.34 to 0.45 per eV per atom."]}, "run_times": {"this_property": ["HSE06 single point with band energies, 3 runs (11 atoms, 48 k-points, spin-polarised): from 35 min (bands at 10 k-points) to 40 min (bands at 8 k-points) on 32 vCPUs (Intel Xeon), summing to 1.9 h.", "PBEsol+U single point, 2 runs (11 atoms, 8 k-points, spin-polarised): 24 to 38 s each on 4 vCPUs (Intel Xeon).", "PBEsol+U search for the lowest filling of the orbitals (11 atoms, 8 k-points, spin-polarised, light settings): 5.1 min on 4 vCPUs (Intel Xeon).", "Together these used 60 vCPU-hours."]}}